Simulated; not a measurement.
{"formula": "Sr2GaNbO6", "space_group": "I4/m", "property": "orbital make-up of the electronic states", "method": {"name": "r²SCAN, with Löwdin's projections of the states", "program": "our DFT code", "known_error": "In our tests on 61 crystals, our DFT code and VASP agreed within 0.05 eV on a centre and 1 point on a share nine times in ten, but another choice of orbitals often changes a share by 10 to 60% of itself, and typically moves a centre by 0.1 eV, or by 0.3 for an early metal's d and 0.7 for a metal's p."}, "notes": ["Our DFT code projects the states on free atoms' orbitals, made orthogonal by Löwdin's method, and our own script averages over energy, so counts and shares are approximate.", "A shell's centre is the mean energy of the middle 80% of its filled states, over all its element's atoms, and its marks are the means around their 10% and 90% points. Its count includes its share of the bonds, so a formally empty shell has one too.", "What a shell has below the lowest energy that is counted, as in the 2s bands of N, O and F, is left out, so its count can be short.", "Energies are from the valence-band top, and states are counted down to −12 eV, or −17 for Ga 4s. A shell may have gaps between its marks, so its centre is a mean and needn't be a level. Weight in a distant band can pull a mark far out, and the centre too.", "The shares of the highest filled and the lowest empty state are means over any states that are degenerate with them. Those within 0.3 eV can differ, since a flatter band nearby can outweigh that state.", "The rest of the states lies in shells that aren't named, such as most elements' outer s, or in no orbital, as between the atoms. Most metals' empty p shells aren't projected on, so their neighbours' counts and shares take in part of that weight.", "The empty d shell of Sr is projected on for the shares, and not for the counts.", "The d shell of Sr is wide enough to take in part of the neighbours' states, so its weight in the filled states can be too high.", "The remaining notes are on the crystal's structure and ground state.", "In a wide-gap oxide of Ti, V, Nb, Ta, Mo or W, the gap in r²SCAN is typically 0 to 15% below the measured edge of absorption, by our tests."], "structure": {"cell": {"a": 5.562, "c": 7.928}, "sites": [["Sr", "4d", 0, 0.5, 0.25], ["Ga", "2a", 0, 0, 0], ["Nb", "2b", 0, 0, 0.5], ["O", "4e", 0, 0, 0.2501], ["O", "8h", 0.2219, 0.2778, 0]], "relaxed_in": "r²SCAN", "starting_structure": "a calculated one from the Materials Cloud three-dimensional crystals database, as copied in the data set Massive Atomic Diversity"}, "values": {"filled_shells": {"Ga 4s": {"electrons_per_atom": 0.5, "centre_eV": -6.09, "lower_mark_eV": -6.5, "upper_mark_eV": -4.6}, "Ga 4p": {"electrons_per_atom": 0.7, "centre_eV": -3.87, "lower_mark_eV": -4.7, "upper_mark_eV": -1.8}, "Nb 4d": {"electrons_per_atom": 2.6, "centre_eV": -3.58, "lower_mark_eV": -5.0, "upper_mark_eV": -2.3}, "O 2p": {"electrons_per_atom": 5.0, "centre_eV": -2.01, "lower_mark_eV": -4.5, "upper_mark_eV": -0.5}}, "shares_within_0.3_eV_of_the_valence_band_top_percent": {"O 2p": 97, "Sr 4d": 2, "the rest": 1}, "shares_within_0.3_eV_of_the_conduction_band_bottom_percent": {"Nb 4d": 68, "O 2p": 20, "Sr 4d": 6, "Ga 4p": 1, "the rest": 5}, "shares_of_the_highest_filled_state_percent": {"O 2p": 98, "Sr 4d": 1, "the rest": 1}, "shares_of_the_lowest_empty_state_percent": {"Nb 4d": 63, "O 2p": 23, "Sr 4d": 7, "the rest": 7}}, "ground_state": {"method": "r²SCAN", "program": "our DFT code", "energy_above_hull_meV_per_atom": 0, "magnetic_order": "none"}, "run_times": {"this_property": ["Our DFT code, r²SCAN single point with density of states, 2 runs (10 atoms, 7×7×7 k-mesh, 14×14×14 k-mesh for the density of states): 9 to 41 s each on 16 vCPUs.", "Of these, the runs added for the analysis of the shells used 11 vCPU-minutes.", "Of these, the runs added for the analysis of the band edges used 2.4 vCPU-minutes."]}}